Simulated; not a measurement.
{"formula": "Np(PO4)F", "space_group": "P2_1/c", "property": "infrared spectrum", "method": {"name": "r²SCAN, from the harmonic vibrations at Γ and the Born charges, with those charges from Berry phases, and with the electronic permittivity in HSE06", "program": "dft", "known_error": "In our tests of r²SCAN on 200 measured infrared and Raman lines of 41 crystals, half of the frequencies were within 1.6% and nine in ten within 7%, soft ones worst, but no intensity was compared with a measurement; none of those tests was on a magnet."}, "notes": ["In our tests HSE06's electronic permittivity was 5% below the measured one in MnO, and 7 to 25% below PBEsol+U's in four oxides.", "By symmetry, the optical modes are 21Ag + 21Bg, seen in Raman spectra alone; and 20Au + 19Bu, seen in infrared spectra alone.", "Only a few kinds of bond are examined in naming a mode's motion, so it may also stretch others.", "The lines are at their harmonic, transverse frequencies. Stability away from Γ wasn't calculated. Intensities are areas, averaged over directions and for a mole of the formula as it's written. A relative one has the largest as 100, and is null where symmetry forbids the line. Brackets give the direction of the field that is absorbed. Only the main shares of the kinetic energy are given.", "The values leave out spin–orbit coupling.", "The remaining notes are on the crystal's structure and ground state.", "A partly filled 5f shell has several states in r²SCAN, and a calculation can end in one that is up to 0.1 eV per atom above the lowest, with another gap and another ranking of the magnetic orders. An order of the 5f electrons can distort a crystal far more here than it really does: in our tests it strained a cubic one by 3.5%.", "The ground state's moments on neptunium are the spins alone, without the orbital moments that spin–orbit coupling brings. The real moments on neptunium, and their order, may be quite different, or they may vanish.", "r²SCAN puts the filled 5f levels of neptunium too high and the empty ones too low, so the real gap may be much wider than r²SCAN's, as it was by 1.5 to 2 eV in our tests of three dioxides.", "r²SCAN can choose the wrong magnetic order, or give one to a crystal that really has none."], "caution": "Some of these results are doubtful; see the notes after them.", "values": {"infrared_active_lines": 39, "strongest_line_cm-1": 1039, "its_intensity_km_per_mol": 1648, "total_intensity_km_per_mol": 7477, "highest_polar_longitudinal_frequency_cm-1": 1195, "lines": [{"frequency_cm-1": 44, "symmetry": "Au (∥ b)", "relative_intensity": 0, "raman_active": false, "kinetic_energy": "Np 73%, O 16%"}, {"frequency_cm-1": 55, "symmetry": "Ag", "relative_intensity": null, "raman_active": true, "kinetic_energy": "Np 73%"}, {"frequency_cm-1": 75, "symmetry": "Ag", "relative_intensity": null, "raman_active": true, "kinetic_energy": "F 50%, Np 28%, O 17%"}, {"frequency_cm-1": 78, "symmetry": "Au (∥ b)", "relative_intensity": 0, "raman_active": false, "kinetic_energy": "O 89%", "motion": "turns PO₄ groups"}, {"frequency_cm-1": 86, "symmetry": "Bg", "relative_intensity": null, "raman_active": true, "kinetic_energy": "Np 76%"}, {"frequency_cm-1": 87, "symmetry": "Bu (⊥ b)", "relative_intensity": 0, "raman_active": false, "kinetic_energy": "Np 48%, F 27%, O 19%"}, {"frequency_cm-1": 90, "symmetry": "Bg", "relative_intensity": null, "raman_active": true, "kinetic_energy": "Np 56%, O 30%"}, {"frequency_cm-1": 96, "symmetry": "Ag", "relative_intensity": null, "raman_active": true, "kinetic_energy": "Np 77%"}, {"frequency_cm-1": 96, "symmetry": "Bu (⊥ b)", "relative_intensity": 0, "raman_active": false, "kinetic_energy": "F 42%, Np 34%, O 21%"}, {"frequency_cm-1": 107, "symmetry": "Bg", "relative_intensity": null, "raman_active": true, "kinetic_energy": "F 56%, O 33%"}, {"frequency_cm-1": 117, "symmetry": "Ag", "relative_intensity": null, "raman_active": true, "kinetic_energy": "Np 50%, O 45%"}, {"frequency_cm-1": 127, "symmetry": "Au (∥ b)", "relative_intensity": 0, "raman_active": false, "kinetic_energy": "F 76%, O 16%"}, {"frequency_cm-1": 137, "symmetry": "Bg", "relative_intensity": null, "raman_active": true, "kinetic_energy": "O 76%, Np 15%", "motion": "turns PO₄ groups"}, {"frequency_cm-1": 144, "symmetry": "Ag", "relative_intensity": null, "raman_active": true, "kinetic_energy": "O 53%, Np 32%"}, {"frequency_cm-1": 151, "symmetry": "Bu (⊥ b)", "relative_intensity": 13, "raman_active": false, "kinetic_energy": "O 55%, Np 26%"}, {"frequency_cm-1": 154, "symmetry": "Bg", "relative_intensity": null, "raman_active": true, "kinetic_energy": "Np 81%"}, {"frequency_cm-1": 161, "symmetry": "Ag", "relative_intensity": null, "raman_active": true, "kinetic_energy": "O 43%, F 39%"}, {"frequency_cm-1": 164, "symmetry": "Au (∥ b)", "relative_intensity": 0, "raman_active": false, "kinetic_energy": "Np 84%"}, {"frequency_cm-1": 167, "symmetry": "Bg", "relative_intensity": null, "raman_active": true, "kinetic_energy": "O 50%, F 23%, Np 22%"}, {"frequency_cm-1": 173, "symmetry": "Bu (⊥ b)", "relative_intensity": 9, "raman_active": false, "kinetic_energy": "O 56%, Np 21%, F 16%"}, {"frequency_cm-1": 177, "symmetry": "Au (∥ b)", "relative_intensity": 1, "raman_active": false, "kinetic_energy": "O 74%"}, {"frequency_cm-1": 178, "symmetry": "Ag", "relative_intensity": null, "raman_active": true, "kinetic_energy": "O 82%"}, {"frequency_cm-1": 184, "symmetry": "Au (∥ b)", "relative_intensity": 5, "raman_active": false, "kinetic_energy": "O 60%, P 21%", "motion": "shifts PO₄ groups"}, {"frequency_cm-1": 186, "symmetry": "Bg", "relative_intensity": null, "raman_active": true, "kinetic_energy": "O 55%, P 18%"}, {"frequency_cm-1": 188, "symmetry": "Bu (⊥ b)", "relative_intensity": 0, "raman_active": false, "kinetic_energy": "O 70%, F 23%", "motion": "turns PO₄ groups"}, {"frequency_cm-1": 211, "symmetry": "Ag", "relative_intensity": null, "raman_active": true, "kinetic_energy": "F 57%, O 37%"}, {"frequency_cm-1": 211, "symmetry": "Bu (⊥ b)", "relative_intensity": 0, "raman_active": false, "kinetic_energy": "O 57%, F 34%"}, {"frequency_cm-1": 231, "symmetry": "Bg", "relative_intensity": null, "raman_active": true, "kinetic_energy": "O 69%, F 24%", "motion": "turns PO₄ groups"}, {"frequency_cm-1": 234, "symmetry": "Bu (⊥ b)", "relative_intensity": 8, "raman_active": false, "kinetic_energy": "O 85%", "motion": "turns PO₄ groups"}, {"frequency_cm-1": 235, "symmetry": "Au (∥ b)", "relative_intensity": 25, "raman_active": false, "kinetic_energy": "O 41%, F 32%, Np 19%"}, {"frequency_cm-1": 244, "symmetry": "Au (∥ b)", "relative_intensity": 5, "raman_active": false, "kinetic_energy": "O 74%"}, {"frequency_cm-1": 245, "symmetry": "Bg", "relative_intensity": null, "raman_active": true, "kinetic_energy": "O 57%, F 25%", "motion": "shifts PO₄ groups"}, {"frequency_cm-1": 252, "symmetry": "Ag", "relative_intensity": null, "raman_active": true, "kinetic_energy": "O 81%", "motion": "turns PO₄ groups"}, {"frequency_cm-1": 272, "symmetry": "Au (∥ b)", "relative_intensity": 3, "raman_active": false, "kinetic_energy": "O 42%, F 39%"}, {"frequency_cm-1": 279, "symmetry": "Bu (⊥ b)", "relative_intensity": 3, "raman_active": false, "kinetic_energy": "O 46%, F 39%"}, {"frequency_cm-1": 280, "symmetry": "Au (∥ b)", "relative_intensity": 0, "raman_active": false, "kinetic_energy": "O 79%", "motion": "stretches Np–O"}, {"frequency_cm-1": 281, "symmetry": "Bu (⊥ b)", "relative_intensity": 21, "raman_active": false, "kinetic_energy": "O 78%", "motion": "turns PO₄ groups"}, {"frequency_cm-1": 281, "symmetry": "Ag", "relative_intensity": null, "raman_active": true, "kinetic_energy": "O 79%", "motion": "stretches Np–O"}, {"frequency_cm-1": 282, "symmetry": "Bg", "relative_intensity": null, "raman_active": true, "kinetic_energy": "O 47%, F 32%, P 15%"}, {"frequency_cm-1": 286, "symmetry": "Bg", "relative_intensity": null, "raman_active": true, "kinetic_energy": "O 73%", "motion": "stretches Np–O"}, {"frequency_cm-1": 287, "symmetry": "Ag", "relative_intensity": null, "raman_active": true, "kinetic_energy": "O 53%, F 29%, P 16%"}, {"frequency_cm-1": 333, "symmetry": "Ag", "relative_intensity": null, "raman_active": true, "kinetic_energy": "F 89%", "motion": "stretches Np–F"}, {"frequency_cm-1": 334, "symmetry": "Bu (⊥ b)", "relative_intensity": 25, "raman_active": false, "kinetic_energy": "F 85%", "motion": "stretches Np–F"}, {"frequency_cm-1": 346, "symmetry": "Bu (⊥ b)", "relative_intensity": 1, "raman_active": false, "kinetic_energy": "O 93%", "motion": "bends PO₄ groups"}, {"frequency_cm-1": 363, "symmetry": "Ag", "relative_intensity": null, "raman_active": true, "kinetic_energy": "O 99%", "motion": "bends PO₄ groups"}, {"frequency_cm-1": 375, "symmetry": "Bg", "relative_intensity": null, "raman_active": true, "kinetic_energy": "O 100%", "motion": "bends PO₄ groups"}, {"frequency_cm-1": 377, "symmetry": "Au (∥ b)", "relative_intensity": 0, "raman_active": false, "kinetic_energy": "O 91%", "motion": "bends PO₄ groups"}, {"frequency_cm-1": 387, "symmetry": "Au (∥ b)", "relative_intensity": 0, "raman_active": false, "kinetic_energy": "F 69%, O 30%", "motion": "stretches Np–F"}, {"frequency_cm-1": 423, "symmetry": "Bg", "relative_intensity": null, "raman_active": true, "kinetic_energy": "F 66%, O 28%", "motion": "stretches Np–F"}, {"frequency_cm-1": 433, "symmetry": "Bg", "relative_intensity": null, "raman_active": true, "kinetic_energy": "O 75%, F 24%", "motion": "bends PO₄ groups"}, {"frequency_cm-1": 441, "symmetry": "Au (∥ b)", "relative_intensity": 3, "raman_active": false, "kinetic_energy": "O 80%, F 16%", "motion": "bends PO₄ groups"}, {"frequency_cm-1": 443, "symmetry": "Ag", "relative_intensity": null, "raman_active": true, "kinetic_energy": "O 94%", "motion": "bends PO₄ groups"}, {"frequency_cm-1": 471, "symmetry": "Bu (⊥ b)", "relative_intensity": 0, "raman_active": false, "kinetic_energy": "O 95%", "motion": "bends PO₄ groups"}, {"frequency_cm-1": 518, "symmetry": "Bu (⊥ b)", "relative_intensity": 4, "raman_active": false, "kinetic_energy": "O 65%, P 35%", "motion": "bends PO₄ groups"}, {"frequency_cm-1": 520, "symmetry": "Au (∥ b)", "relative_intensity": 0, "raman_active": false, "kinetic_energy": "O 67%, P 33%", "motion": "bends PO₄ groups"}, {"frequency_cm-1": 542, "symmetry": "Bg", "relative_intensity": null, "raman_active": true, "kinetic_energy": "O 65%, P 34%", "motion": "bends PO₄ groups"}, {"frequency_cm-1": 552, "symmetry": "Ag", "relative_intensity": null, "raman_active": true, "kinetic_energy": "O 67%, P 31%", "motion": "bends PO₄ groups"}, {"frequency_cm-1": 561, "symmetry": "Bu (⊥ b)", "relative_intensity": 2, "raman_active": false, "kinetic_energy": "O 68%, P 31%", "motion": "bends PO₄ groups"}, {"frequency_cm-1": 564, "symmetry": "Ag", "relative_intensity": null, "raman_active": true, "kinetic_energy": "O 68%, P 31%", "motion": "bends PO₄ groups"}, {"frequency_cm-1": 583, "symmetry": "Bg", "relative_intensity": null, "raman_active": true, "kinetic_energy": "O 71%, P 28%", "motion": "bends PO₄ groups"}, {"frequency_cm-1": 589, "symmetry": "Au (∥ b)", "relative_intensity": 0, "raman_active": false, "kinetic_energy": "O 74%, P 25%", "motion": "bends PO₄ groups"}, {"frequency_cm-1": 597, "symmetry": "Ag", "relative_intensity": null, "raman_active": true, "kinetic_energy": "O 66%, P 33%", "motion": "bends PO₄ groups"}, {"frequency_cm-1": 605, "symmetry": "Bg", "relative_intensity": null, "raman_active": true, "kinetic_energy": "O 67%, P 30%", "motion": "bends PO₄ groups"}, {"frequency_cm-1": 606, "symmetry": "Bu (⊥ b)", "relative_intensity": 2, "raman_active": false, "kinetic_energy": "O 61%, P 38%", "motion": "bends PO₄ groups"}, {"frequency_cm-1": 608, "symmetry": "Au (∥ b)", "relative_intensity": 11, "raman_active": false, "kinetic_energy": "O 61%, P 34%", "motion": "bends PO₄ groups"}, {"frequency_cm-1": 915, "symmetry": "Bu (⊥ b)", "relative_intensity": 100, "raman_active": false, "kinetic_energy": "O 60%, P 40%", "motion": "stretches P–O antisymmetrically"}, {"frequency_cm-1": 917, "symmetry": "Au (∥ b)", "relative_intensity": 0, "raman_active": false, "kinetic_energy": "O 59%, P 40%", "motion": "stretches P–O antisymmetrically"}, {"frequency_cm-1": 947, "symmetry": "Bg", "relative_intensity": null, "raman_active": true, "kinetic_energy": "O 62%, P 38%", "motion": "stretches P–O antisymmetrically"}, {"frequency_cm-1": 952, "symmetry": "Ag", "relative_intensity": null, "raman_active": true, "kinetic_energy": "O 61%, P 39%", "motion": "stretches P–O antisymmetrically"}, {"frequency_cm-1": 980, "symmetry": "Au (∥ b)", "relative_intensity": 19, "raman_active": false, "kinetic_energy": "O 84%, P 16%", "motion": "stretches P–O"}, {"frequency_cm-1": 991, "symmetry": "Ag", "relative_intensity": null, "raman_active": true, "kinetic_energy": "O 73%, P 27%", "motion": "stretches P–O"}, {"frequency_cm-1": 995, "symmetry": "Bu (⊥ b)", "relative_intensity": 0, "raman_active": false, "kinetic_energy": "O 96%", "motion": "stretches P–O"}, {"frequency_cm-1": 996, "symmetry": "Bg", "relative_intensity": null, "raman_active": true, "kinetic_energy": "O 80%, P 20%", "motion": "stretches P–O"}, {"frequency_cm-1": 1020, "symmetry": "Bg", "relative_intensity": null, "raman_active": true, "kinetic_energy": "O 78%, P 22%", "motion": "stretches P–O"}, {"frequency_cm-1": 1023, "symmetry": "Ag", "relative_intensity": null, "raman_active": true, "kinetic_energy": "O 82%, P 18%", "motion": "stretches P–O"}, {"frequency_cm-1": 1039, "symmetry": "Au (∥ b)", "relative_intensity": 100, "raman_active": false, "kinetic_energy": "O 74%, P 26%", "motion": "stretches P–O"}, {"frequency_cm-1": 1040, "symmetry": "Bu (⊥ b)", "relative_intensity": 47, "raman_active": false, "kinetic_energy": "O 62%, P 38%", "motion": "stretches P–O antisymmetrically"}, {"frequency_cm-1": 1064, "symmetry": "Ag", "relative_intensity": null, "raman_active": true, "kinetic_energy": "O 65%, P 35%", "motion": "stretches P–O antisymmetrically"}, {"frequency_cm-1": 1090, "symmetry": "Bu (⊥ b)", "relative_intensity": 43, "raman_active": false, "kinetic_energy": "O 66%, P 34%", "motion": "stretches P–O antisymmetrically"}, {"frequency_cm-1": 1105, "symmetry": "Au (∥ b)", "relative_intensity": 0, "raman_active": false, "kinetic_energy": "O 61%, P 39%", "motion": "stretches P–O antisymmetrically"}, {"frequency_cm-1": 1171, "symmetry": "Bg", "relative_intensity": null, "raman_active": true, "kinetic_energy": "O 59%, P 40%", "motion": "stretches P–O antisymmetrically"}]}, "structure": {"cell": {"a": 6.959, "b": 6.319, "c": 8.659, "beta": 91.7}, "sites": [["Np", "4e", 0.2477, 0.1515, 0.4464], ["P", "4e", 0.2556, 0.6834, 0.6047], ["O", "4e", 0.0794, 0.6745, 0.0628], ["O", "4e", 0.2555, 0.6152, 0.7721], ["O", "4e", 0.2627, 0.0058, 0.9957], ["O", "4e", 0.4256, 0.6638, 0.0741], ["F", "4e", 0.2273, 0.1917, 0.7138]], "relaxed_in": "r²SCAN", "starting_structure": "a calculated one from the Materials Project"}, "ground_state": {"method": "r²SCAN", "program": "dft", "energy_above_hull_meV_per_atom": 0, "magnetic_order": "antiferromagnetic"}, "notes_on_the_results": {"notes": ["The second strongest line, at 915 cm⁻¹, is 100% as strong as the strongest, so a small error could make them change places.", "The Born charges, as means over directions and each element's atoms, are 5.67 for Np, 4.50 for P, −2.17 for O and −1.47 for F. A line's dipole needn't follow from the mean Born charges, since their principal values run from −4.10 to −0.98 for O and from −3.09 to −0.60 for F.", "The remaining notes are on the crystal's structure and ground state.", "The crystal's relaxation began in space group Pnma with 28 atoms in the primitive cell, and didn't keep that symmetry."]}, "run_times": {"this_property": ["r²SCAN finite-difference Γ-point phonons with their ground state (28 atoms, 48 k-points, spin-polarised): 93 min on 16 vCPUs (AMD EPYC).", "r²SCAN single point with Berry-phase polarisation, 43 runs (28 atoms, 100 k-points, spin-polarised): 4.2 to 12 min each on 16 vCPUs, summing to 5.0 h.", "HSE06 single point (28 atoms, 18 k-points, spin-polarised): 18 min on 16 vCPUs (AMD EPYC).", "HSE06 DFPT permittivity and Born charges with their ground state (28 atoms, 18 k-points, spin-polarised): 69 min on 32 vCPUs (Intel Xeon).", "Together these used 147 vCPU-hours."]}}